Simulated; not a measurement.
{"fragment": "SiH2Cl2", "formula": "SiH2Cl2", "covered_by": "(EtCp)*, 5 in the cell, or 3.4 a nm²", "abbreviations": {"EtCp": "ethylcyclopentadienyl, C7H9"}, "face": "CoSi₂(111)", "about": "Part of a network of reactions for the thermal atomic layer deposition of CoSi2 on itself. The slab was cut from the crystal at rev-vdW-DF2's lattice (a = 5.349 Å), and is 10.7 Å thick, with its lowest 50% of atoms held and Si outermost. In rev-vdW-DF2 it had the lowest surface energy of 18 endings of 9 low-index faces that aren't polar, each in its smallest cell, at chemical potentials midway between those of the film's equilibria with its two neighbouring solids. In rev-vdW-DF2's tests of this slab with Cl, CO and an adatom, a finer k-mesh than the energies' moved an energy of adsorption by up to 0.02 eV (1.6%), a wider cell (where the site was the same) by 0.01 eV (1.2%), and more held layers by 0.09 eV (7.5%), where the percentages are of those energies' mean size.", "method": "Plane-wave PAW DFT in our DFT code. rev-vdW-DF2 made the structures and vibrations, from starts that learned potentials proposed, and r²SCAN+rVV10, optB88-vdW and RPBE are single points on those structures. optB88-vdW is close kin to rev-vdW-DF2, so their agreement shows little. RPBE has no dispersion, so it binds large fragments too weakly, to the slab and to each other. A star marks what is adsorbed. Energies are electronic, with no zero-point energy unless they say so. PET-MAD ran with D3 dispersion. The slab is Co48Si96, with its lowest 72 atoms held, in a cell of 1.49 nm² by 30 Å, with a dipole correction. Its k-mesh is 2×2 shifted for structures and 3×3 shifted for energies, which are extrapolated from a Gaussian smearing of 0.2 eV. Each energy had a search for lower electronic states. rev-vdW-DF2's also tested for a magnet, and the other methods have spin only where it found one. In a bond or a structure the slab's atoms are marked (s) and the layer's (l), and z is from the slab's highest atom under the layer alone. Atoms count as bonded within 1.22 times the sum of their covalent radii plus 0.1 Å, and hollows of different stacking aren't told apart. Wavenumbers are with the slab held still, so by the reduced mass the stretch of a bond to one of its atoms is too low, by up to about half where that atom is much the lighter. The layer is held still too, so the stretch of a heavy atom's bond to one of its light atoms can be several times too low. The layer's copies are spectators, and whatever the equation names is added to them. Every structure has that same count, which stay whole on the slab but are arranged anew, and its energy is taken against the layer alone, as its own search arranged it, which needn't be the lowest way. What is added can squeeze the spectators into the rest of a small cell, which can cost more than on a wide face at this coverage. Only a metal atom that is added, bare or in a complex, may bond to spectators, and not if one of its ligands is their like. Any other bond to one counts as another species, and so as another step. Whether such a layer would form, or last at a process's temperature, isn't tested here.", "the_layer_alone_in_rev-vdW-DF2": {"copies_by_their_bonds": {"C to 1 Co and 1 Si (×2); C to 1 Si": 1, "C to 1 Co and 1 Si; C to 1 Si (×2)": 1, "C to 1 Co; C to 1 Co and 1 Si; C to 1 Si": 1, "C to 1 Co; C to 1 Si (×2)": 1, "C to 1 Si": 1}}, "known_errors": ["Against 9 binding energies of H, O and small molecules on Ru, Rh and Ir, derived from measurements, the mean absolute error was 0.33 eV (29% of the mean size) in rev-vdW-DF2, 0.49 (43%) in r²SCAN+rVV10, 0.33 (29%) in optB88-vdW and 0.29 (25%) in RPBE. In rev-vdW-DF2, all of them were too strong. RPBE's error is mostly that of NH₃ and two alkanes, which it binds too weakly or not at all. In rev-vdW-DF2, 7 differences between them of over 0.2 eV (0.61 on average) were 25% off, and 100% had the right sign. So rev-vdW-DF2 missed our pass mark (0.2 eV and 25%, with differences under 50% off and 85% right in sign). Trends between faces are barely tested. No measured case had a halogen, a precursor or a large ligand, or was on Mo or a compound.", "That check is of clean faces. Among spectators only two values were checked, water's binding among O on Ru and CO's barrier to burning among O on Rh (with 0.44 of a layer, against the measured 0.5), and the mean absolute error was 0.18 eV (20% of the mean size) in rev-vdW-DF2, 0.33 (37%) in r²SCAN+rVV10, 0.18 (21%) in optB88-vdW and 0.27 (30%) in RPBE. These are too few for a pass.", "A lower arrangement may exist. A fragment that is no step's reactant has seldom had such a start.", "Of 161 random states and tops on covered faces, a search twice as long from another seed found one lower by over 0.1 eV for 29 (18%), by 1.12 eV at most, and only a higher one for 25. It found one for 1 of the 2 that had none.", "In 14 random cases with no spin in the narrower cells, VASP's r²SCAN+rVV10 gave the saddles' heights over their two ends within 0.008 eV of this program's on average (1.0% of their mean size), and 0.04 eV at worst."], "search": "The learned potential PET-MAD relaxed 56 starts, and then 32 changes to the lowest. The starts brought the free molecule down onto the layer or into a hole in it, or took its poses from the clean face, so a lower form may lie behind a barrier. Some were set aside, as two spectators came within bonding distance (4 starts); a spectator rose out of contact with the slab (1 start). Another learned potential relaxed the lowest again. DFT relaxed 4 of the proposed structures.", "reaction": "SiH2Cl2(g) → SiH2Cl2*", "its_energy_eV": {"covered": {"rev-vdW-DF2": -0.39, "r²SCAN+rVV10": -0.41, "optB88-vdW": -0.54, "RPBE": 0.25, "range": "0.79 eV, 199% of their mean size (0.15 eV without RPBE)", "signs": "differ, but only by RPBE's"}, "clean": {"rev-vdW-DF2": -0.35, "r²SCAN+rVV10": -0.36, "optB88-vdW": -0.44, "RPBE": 0.18}}, "rise_from_the_clean_face_eV": {"rev-vdW-DF2": -0.04, "r²SCAN+rVV10": -0.05, "optB88-vdW": -0.1, "RPBE": 0.07, "range": "0.17 eV, of values near zero (0.06 eV without RPBE)", "signs": "differ, but only by RPBE's"}, "in_rev-vdW-DF2": {"bonded": "it lies clear of the slab", "bonded_on_the_clean_face": "no bond to the slab", "bonds_to_the_slab_Å": "none, and the nearest contact is 4.74 Å", "own_bonds_Å": {"Cl1–Si2": 2.06, "Si2–H3": 1.48, "Si2–H4": 1.48, "Si2–Cl5": 2.06}, "bader_charge_e": -0.01, "bader_charges_e": {"Cl1": -0.75, "Si2": 2.74, "H3": -0.63, "H4": -0.63, "Cl5": -0.74}, "work_function_eV": {"the_layer_alone": 3.71, "with_it": 4.01}, "wavenumbers_cm-1": "18 33 42 49 55 113 179 492 547 593 699 823 905 2206 2246", "to_the_nearest_spectators_Å": ["H4–H(l) 2.41", "Cl5–H(l) 2.97", "Si2–H(l) 3.18"], "structure_Å": "Cl1 0.00 0.00 7.09; Si2 0.88 1.06 5.55; H3 0.03 0.89 4.35; H4 2.26 0.56 5.40; Cl5 0.94 3.06 6.05; H(l) 3.51 -1.12 4.20; H(l) -1.61 2.88 4.52; H(l) -0.13 -1.50 3.96"}, "notes": ["Some of the clean face's values are from a cell of another width."], "run_times": ["a search for a fragment's layers with the learned potential PET-MAD (272 atoms): 11,290 s on 16 vCPUs (AMD EPYC).", "anneals by molecular dynamics, and relaxations with a learned potential, and not DFT (224 atoms): 123 s on one shared H100.", "relaxations with a learned potential, and not DFT, 2 runs (224 to 229 atoms): 2 s each on one shared H100.", "rev-vdW-DF2 relaxation of a slab in our DFT code, 8 runs (224 to 229 atoms): 300 to 843 s each on 16 vCPUs (AMD EPYC, Intel Xeon).", "rev-vdW-DF2 single point on a slab in our DFT code, with a search for lower electronic states, 3 runs (224 to 229 atoms): 294 to 541 s each on 32 vCPUs (AMD EPYC, Intel Xeon).", "a search for a fragment's poses with the learned potential PET-MAD (149 atoms): 615 s on 16 vCPUs (AMD EPYC).", "a search for a fragment's poses among spectators with the learned potential PET-MAD (229 atoms): 1,510 s on 16 vCPUs (AMD EPYC).", "r²SCAN+rVV10 single point on a slab in our DFT code, with a search for lower electronic states, 2 runs (224 to 229 atoms): 232 to 375 s each on 32 vCPUs (AMD EPYC, Intel Xeon).", "optB88-vdW single point on a slab in our DFT code, with a search for lower electronic states, 2 runs (224 to 229 atoms): 71 to 81 s each on 32 vCPUs (AMD EPYC).", "RPBE single point on a slab in our DFT code, with a search for lower electronic states, 2 runs (224 to 229 atoms): 40 to 50 s each on 32 vCPUs (AMD EPYC).", "rev-vdW-DF2 single point on a slab in our DFT code, with a search for lower electronic states (224 atoms): 77 s on 16 vCPUs (Intel Xeon).", "rev-vdW-DF2 force constants of an adsorbate by finite differences in our DFT code (229 atoms): 3,132 s on 16 vCPUs (Intel Xeon)."]}